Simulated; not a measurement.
{"property": "XPS core-level shifts at a defect", "host": "β-Si₃N₄", "formula": "Si3N4", "space_group": "P6_3/m", "defect": "O on a site of N next to a vacancy of N", "symbol": "O_N–v_N(0)", "charge": 0, "series": ["Core-level shifts of O in β-Si₃N₄", "Core-level shifts of the host's atoms around a guest on a site of N next to a vacancy of N in β-Si₃N₄"], "method": "Every value is calculated by DFT, and not measured, in the plane-wave PAW program VASP 6.6.1. The cell has 168 sites, on a lattice from r²SCAN in our DFT code, with one mean-value k-point, a cutoff of 410 eV and the PAW files N, O and Si_GW. The start is the lowest state of this charge in an earlier search of many sites, shapes and spins, in r²SCAN and HSE06. Its relaxation is in the meta-GGA r²SCAN, as a closed shell. That state's bonds, charges and core levels are used to choose at most three atoms, within 5.5 Å of the defect. On that structure, r²SCAN, the screened hybrid HSE06 and the GGA PBEsol give each one's binding energy as the difference of two total energies (ΔSCF), without and with a whole core hole. Its electron leaves the cell, the valence electrons relax, and the atoms and the other core electrons are held. The hole has no spin, and there is no spin–orbit coupling. Such an energy holds a constant of the PAW file, so only its shift is given, from a reference in the same supercell. Our own code aligns each cell with the perfect one by its far atoms' core levels, and takes out the potential of a charged defect's images, as Kumagai and Oba's point charges (Phys. Rev. B 89, 195205) in the crystal's calculated static permittivity. Bader charges are from critic2, with the smooth valence density summed in the whole density's basins, so they can differ from all-electron ones. The warm-ups start from neutral atoms' density, which in a charged cell draws a harmless warning from VASP's mixer (BRMIX).", "definitions": "A positive shift is to a higher binding energy. It's that between two peaks of one sample, with one Fermi level, in the limit of few defects. A defect that moves the Fermi level also moves all the peaks together, which isn't counted. A charged defect's own potential is counted, with no screening by free carriers or by a nearby defect of the other sign. The initial-state part is from the Kohn–Sham core level in the ground state, and the screening part is the rest, which is negative where the electrons screen the hole better than at the reference. The final state is the one that an SCF with a closed shell reached, and there are no satellites, widths or intensities. Few atoms lie beside a dilute defect, so a shift doesn't show that its peak could be seen. A small v is a vacancy.", "lab_check": "This method missed its lab check, whose mark was a mean miss of 25%. On 36 shifts of a host's atom with one or two known bonds changed, r²SCAN's mean miss was 0.63 eV, or 56% of the measured shifts' mean size (59% in HSE06 and 52% in PBEsol). Of the 34 that were measured at 0.3 eV or more, it gave 33 the right sign and 1 almost no shift, but it gave the smaller shift of Si–H in silicon the wrong sign. All are lines of O, C, Si, Ge or As, so no metal's line was checked, and none was measured at a lone defect in a bulk crystal. They are of the same bond at a surface, at an interface or in a film, where its strain, screening and charge differ. Our shift was too large in 13 of the 14 where our defect was charged (mostly O–H), and too small in 15 of the 22 where it was neutral. On 6 shifts between two forms of a guest, mostly in heavily doped or implanted samples, r²SCAN's mean miss was 2.55 eV (89%), with every sign right. Most of that miss is from two shifts in SiO₂ between forms of opposite charge, which it made about 2.5 times too large.", "known_error": "In our tests in r²SCAN, a cell about twice as large moved 35 shifts at 16 charged defects by a mean 0.02 eV (1.5% of their mean size) and at most 0.08, and 12 shifts at 6 neutral ones by a mean 0.04 eV (6%) and at most 0.15, at a deep defect in silicon. A cutoff of 600 eV with harder PAW files for the light elements moved 20 shifts by a mean 0.01 eV (0.7%). Like atoms' core levels in the perfect cells differ by up to 0.04 eV, and mostly by under 0.01, so a shift of under 0.1 eV means little. Searching 61 defects again, with three times the random moves, found a lower state at 7 of their 183 stable charges (4%).", "notes": ["Any electrons in the empty site are counted in its neighbours' Bader charges, and can be shared out unevenly among like atoms, so only their sum is reliable.", "In our tests on a few gas molecules, the frozen core of this PAW file for Si made Si 2p shifts about 10% larger than all-electron ΔSCF's in PySCF with bonds to F or Cl, and about 20% with bonds to O."], "lines": [{"line": "O 1s", "atom": "O1", "which": "the defect's own O", "neighbours_in_r²SCAN": "2 Si at 1.65 Å", "Bader_charge_in_r²SCAN_e": -1.64, "against": "the line of O_N(+1) in the same crystal", "shift_eV": {"r²SCAN": -1.9, "HSE06": -1.9, "PBEsol": -1.81}, "agreement_between_methods": "The three methods agree on the sign. They span 0.09 eV, or 5% of their mean size.", "parts_in_r²SCAN_eV": {"initial_state": -2.06, "screening": 0.16}, "alignment_and_images_included_in_r²SCAN_eV": -0.47, "reference_sites_in_r²SCAN": [{"neighbours": "3 Si at 1.80 Å", "Bader_charge_e": -1.69}]}, {"line": "Si 2p", "atom": "Si2", "which": "the Si whose bonds the defect changes most, or one of several such, which is on or near a site of its own, 1.1 Å from the nearest part of the defect", "neighbours_in_r²SCAN": "2 N at 1.83 Å and 2 Si at 2.32 to 2.49 Å", "Bader_charge_in_r²SCAN_e": 1.71, "against": "the line of Si in the perfect crystal", "agreement_between_methods": "The three methods agree on the sign. They span 0.14 eV, or 15% of their mean size.", "parts_in_r²SCAN_eV": {"initial_state": -0.32, "screening": -0.69}, "alignment_and_images_included_in_r²SCAN_eV": -0.04, "reference_sites_in_r²SCAN": [{"neighbours": "4 N at 1.73 to 1.74 Å", "Bader_charge_e": 3.08}]}, {"line": "N 1s", "atom": "N17", "which": "of the N at and around the defect, the one with the largest initial-state shift, which is on or near a site of its own, 3.1 Å from the nearest part of the defect", "neighbours_in_r²SCAN": "3 Si at 1.71 to 1.72 Å", "Bader_charge_in_r²SCAN_e": -2.33, "against": "the line of N on the same kind of site in the perfect crystal", "shift_eV": {"r²SCAN": -0.56, "HSE06": -0.58, "PBEsol": -0.54}, "shift_from_the_mean_line_of_all_its_sites_eV": {"r²SCAN": -0.46, "HSE06": -0.47, "PBEsol": -0.44}, "agreement_between_methods": "The three methods agree on the sign. They span 0.04 eV, or 7% of their mean size.", "parts_in_r²SCAN_eV": {"initial_state": -0.5, "screening": -0.06}, "alignment_and_images_included_in_r²SCAN_eV": -0.04, "reference_sites_in_r²SCAN": [{"is_this_atom's": true, "share": 0.75, "neighbours": "3 Si at 1.73 to 1.74 Å", "Bader_charge_e": -2.31, "shift_from_the_mean_eV": 0.1}, {"share": 0.25, "neighbours": "3 Si at 1.73 Å", "Bader_charge_e": -2.31, "shift_from_the_mean_eV": -0.3}]}], "structure_in_r²SCAN": {"shape": "One O lies on a 3-fold site of N, with 2 Si at 1.65 Å. A 3-fold site of N is empty, 3.00 Å from the O. Of the host's other atoms, these have drawn together: Si–Si from 3.00 to 2.32 Å and Si–Si from 3.00 to 2.49 Å. The empty site of N is of kind 2 of 2, which has 3 Si at 1.73 Å in the perfect crystal. The site of N that holds O is of kind 1 of 2, which has 3 Si at 1.73 to 1.74 Å in the perfect crystal.", "largest_force_eV_per_Å": 0.02, "triplet_above_the_closed_shell_at_this_structure_and_k_point_eV": 2.8, "nearest_and_most_shifted_atoms": {"columns": "atom, x, y and z (Å from the defect's middle), Bader charge (e), and initial-state shift (eV; N 1s, O 1s and Si 2p) from its own site in the perfect crystal, or for one of the defect's own atoms from its reference", "rows": ["O1 0.787 -1.277 0.000 -1.64 -2.06", "Si2 -1.231 0.305 0.000 +1.71 -0.32", "Si3 0.794 1.749 -0.006 +2.26 -0.07", "Si4 1.484 -1.638 -1.457 +3.12 +0.26", "Si5 1.484 -1.637 1.457 +3.12 +0.26", "Si6 -2.403 2.304 0.002 +2.14 -0.70", "N7 0.552 3.539 -0.006 -2.28 +0.27", "N8 -1.801 -0.746 -1.382 -2.28 +0.08", "N9 -1.800 -0.747 1.382 -2.28 +0.07", "N10 1.606 -3.353 1.456 -2.31 +0.05", "N11 1.606 -3.353 -1.459 -2.31 +0.05", "N12 3.056 -0.940 -1.459 -2.31 +0.02", "N13 3.056 -0.940 1.465 -2.31 +0.02", "N14 -0.775 1.310 2.812 -2.30 +0.25", "N15 -0.773 1.311 -2.813 -2.30 +0.25", "N16 -2.265 3.273 -1.441 -2.31 -0.05", "N17 -3.896 1.457 0.002 -2.33 -0.50"]}, "references": {"O_N(+1)": "One O lies on a 3-fold site of N, with 3 Si at 1.80 Å. The site of N that holds O is of kind 2 of 2, which has 3 Si at 1.73 Å in the perfect crystal."}, "primitive_cell_Å": ["0.0000 0.0000 -2.9061", "3.8027 -6.5865 0.0000", "-7.6055 0.0000 0.0000"], "supercell_matrix": [[0, 2, 1], [0, 1, -1], [-4, -1, 0]], "nearest_image_Å": 13.2}, "run_times": ["r²SCAN relaxation in VASP, with core levels and a triplet's single point, 2 runs (167 to 168 atoms): 621 to 752 s each on 16 vCPUs (AMD EPYC).", "r²SCAN relaxation of the perfect cell in VASP, with core levels and Bader charges (168 atoms): 447 s on 16 vCPUs (AMD EPYC).", "r²SCAN single point in VASP, and its Bader charges in critic2, 3 runs (167 to 168 atoms): 265 to 303 s each on 16 vCPUs (AMD EPYC).", "r²SCAN single points without a core hole and with each, in VASP, from a semilocal warm-up, 4 runs (167 to 168 atoms): 317 to 740 s each on 16 vCPUs (AMD EPYC).", "HSE06 single point without a core hole, in VASP, from a semilocal warm-up, 3 runs (167 to 168 atoms): 684 to 809 s each on 16 vCPUs (AMD EPYC, Intel Xeon).", "HSE06 single point with a core hole, in VASP, from a semilocal warm-up, 7 runs (167 to 168 atoms): 758 to 1,233 s each on 16 vCPUs (AMD EPYC, Intel Xeon).", "PBEsol single points without a core hole and with each, in VASP, from a semilocal warm-up, 4 runs (167 to 168 atoms): 148 to 535 s each on 16 vCPUs (AMD EPYC, Intel Xeon).", "PBEsol single point without a core hole, in VASP, from a semilocal warm-up (168 atoms): 168 s on 16 vCPUs (AMD EPYC)."]}